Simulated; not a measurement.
{"formula": "Zr5Mn", "space_group": "P4/mmm", "property": "magnetic ordering temperature, exchange couplings and magnons", "method": {"name": "r²SCAN linear response, with a classical Monte Carlo", "program": "The DFT code and UppASD 6.0.2"}, "notes": ["The spins are turned slightly, with all the electrons free to relax, and the energy is mapped on E = −Σ J e·e over pairs of unit vectors, so a positive J favours parallel spins.", "The model leaves out anisotropy, which can hold a collinear order against a small gain.", "The Curie–Weiss temperature is much rougher than an ordering temperature, and can have the wrong sign where couplings compete.", "A coupling's neighbours are the number of such pairs that an atom of its first site has, on average.", "An element's sites are numbered as they come in the structure.", "The remaining notes are on the crystal's structure and ground state.", "r²SCAN can give a metal moments that are too large, or that the real one lacks, and can choose the wrong order."], "caution": "Some of these results are doubtful; see the notes after them.", "structure": {"cell": {"a": 3.177, "c": 13.021}, "sites": [["Zr", "1a", 0, 0, 0], ["Zr", "2g", 0, 0, 0.3531], ["Zr", "2h", 0.5, 0.5, 0.1765], ["Mn", "1d", 0.5, 0.5, 0.5]], "relaxed_in": "r²SCAN", "starting_structure": "a calculated one from the Alexandria database"}, "values": {"curie_temperature_K": null, "mean_field_temperature_K": null, "curie_weiss_temperature_K": 1110, "model_keeps_the_order": false, "magnon_bandwidth_meV": null, "mean_spins_with_what_they_induce_μB": {"Mn": 3.38}, "chief_couplings": [{"pair": "Mn–Mn", "distance_Å": 3.18, "neighbours": 4, "J_meV": 40.7}, {"pair": "Mn–Mn", "distance_Å": 4.49, "neighbours": 4, "J_meV": 10.0}, {"pair": "Mn–Mn", "distance_Å": 6.35, "neighbours": 4, "J_meV": 14.0}, {"pair": "Mn–Mn", "distance_Å": 7.1, "neighbours": 8, "J_meV": 3.1}, {"pair": "Mn–Mn", "distance_Å": 8.98, "neighbours": 4, "J_meV": 2.2}, {"pair": "Mn–Mn", "distance_Å": 14.83, "neighbours": 16, "J_meV": -0.26}]}, "ground_state": {"method": "r²SCAN", "program": "dft", "energy_above_hull_meV_per_atom": 76, "magnetic_order": "ferromagnetic", "kind_of_order_is_decided_in_this_method": false}, "notes_on_the_results": {"notes": ["In this calculation it is a metal. The moments on Zr2 (0.27 μB) and Zr3 (0.17 μB) count as induced, and not as spins. Induced moments are by Hirshfeld's partitioning.", "All of one atom's couplings add up to: Mn +286 meV. The model fades them out between 12 and 24 Å, and each sum is of the faded ones, though the chief couplings are given whole.", "Cooled in UppASD, the model ends in another collinear order, 5.6 meV per spin below this order. That gain is 3.7% of the cooled state's energy. In that state the Mn–Mn pairs at 13.77 Å that are parallel in this order have a mean cosine of −1.00, and the Mn–Mn pairs at 14.83 Å that are parallel in this order have a mean cosine of −1.00.", "In a classical Monte Carlo (UppASD) the cooled state orders at 839 K, against 1150 K in mean field. Since that state isn't the collinear order that was calculated, neither of its temperatures is given as a value. In one direction its order has next to no stiffness, since its layers or chains are hardly coupled or since couplings cancel, and a lone layer or chain of such spins never quite orders. So the Monte Carlo's figure is only an estimate: the temperature at which the order spreads across the finite sample that was simulated, or across one of its layers. Whether and where the real crystal orders would depend on its anisotropy and on quantum fluctuations, which are left out.", "The response is on a k-mesh of 648 points, with a smearing of 0.1 eV.", "A metal's distant couplings converge slowly. In our test on 142 metals of up to 16 atoms, by the force theorem, a k-mesh 1.5 times as fine, with the couplings faded out by 36 Å, changed the mean-field temperature by a median 1%. It changed those stiffnesses and magnon speeds that we would give as values by a median 3%, and one in ten by over 14%, and it reversed the order's stability against small turns in 9 of the metals.", "The remaining notes are on the crystal's structure and ground state.", "The magnetic order is undecided, since the lowest states are too close to rank with confidence."]}, "run_times": {"this_property": ["r²SCAN single point (6 atoms, 128 k-points, spin-polarised, light settings): 21 s on 4 vCPUs (Intel Xeon).", "r²SCAN single point with exchange couplings (6 atoms, 648 k-points, spin-polarised): 5.6 min on 4 vCPUs (Intel Xeon).", "UppASD, classical Heisenberg Monte Carlo temperature scan with the model's ground state (1 spin and 217 couplings per cell, supercells of some thousands of spins): 10 min on 2 vCPUs (AMD EPYC).", "Together these used 44 vCPU-minutes."]}}